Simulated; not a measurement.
{"formula": "RbFe2SnBr8", "space_group": "P1", "property": "refractive index and optical absorption", "method": {"name": "r²SCAN+U+rVV10 by independent particles, moved to HSE06's gap, without excitons, local fields, phonons or spin–orbit coupling", "program": "dft", "known_error": "We have no test on magnets, and in our tests on 54 other crystals with direct gaps over 1.2 eV, it missed the refractive index measured below the gap by 3% on average."}, "notes": ["In a magnet one shift for all transitions is crude, and those within an ion's own shell, which colour many such crystals, are missing. Local fields would lower the index and the absorption most for light polarised perpendicular to its layers. In our tests on four layered semiconductors, that index less the one within the layers was 0.2 to 0.6 too high, so a large birefringence may be half the real one, and a small one many times too small or of the wrong sign.", "The onsets share the error of HSE06's gap. In our tests on 44 magnetic insulators of 3d metals, HSE06 missed the measured gap, mostly an edge of absorption, by 0.7 eV on average, and was usually too wide.", "The remaining notes are on the crystal's structure and ground state.", "In our tests on five chlorides and bromides, the gap in r²SCAN with a U was up to 1.5 eV too narrow.", "r²SCAN+U+rVV10 can choose the wrong magnetic order, or give one to a crystal that really has none.", "With a U, an order of the d orbitals can distort a crystal far more than it really does."], "caution": "Some of these results are doubtful; see the notes after them.", "structure": {"cell": {"a": 6.228, "b": 6.507, "c": 11.133, "alpha": 87.2, "beta": 86.32, "gamma": 63.47}, "sites": [["Rb", "1a", 0, 0, 0], ["Fe", "1a", 0.2313, 0.3539, 0.2563], ["Fe", "1a", 0.6454, 0.5878, 0.7432], ["Sn", "1a", 0.8907, 0.057, 0.4724], ["Br", "1a", 0.1578, 0.753, 0.2838], ["Br", "1a", 0.2698, 0.9015, 0.7165], ["Br", "1a", 0.3933, 0.2251, 0.0588], ["Br", "1a", 0.4635, 0.0669, 0.4127], ["Br", "1a", 0.5992, 0.2491, 0.7283], ["Br", "1a", 0.7646, 0.6022, 0.9373], ["Br", "1a", 0.8177, 0.3804, 0.2831], ["Br", "1a", 0.9361, 0.5739, 0.5919]], "relaxed_in": "r²SCAN+U+rVV10 (U = 2.5 eV on Fe)", "starting_structure": "a calculated one from the Alexandria database"}, "values": {"refractive_index_at_long_wavelengths": 1.99, "electronic_permittivity": 3.96, "refractive_index_at_589_nm": 2.26, "refractive_index_at_589_nm_by_polarisation": {"at 48° from a": 2.23, "at 29° from b": 2.27, "at 23° from c": 2.29}, "birefringence_at_long_wavelengths": 0.026, "birefringence_at_589_nm": 0.06, "abbe_number": null, "onset_of_direct_absorption_at_1_per_μm_eV": 2.11, "onset_above_band_gap_eV": 0.05, "onset_of_direct_absorption_at_10_per_μm_eV": 2.99, "direct_absorption_at_589_nm_per_μm": 0.72, "efficiency_of_an_ideal_solar_cell_0.5_μm_thick_by_direct_absorption_percent": 17.3}, "ground_state": {"method": "r²SCAN+U+rVV10", "program": "dft", "energy_above_hull_meV_per_atom": 104, "magnetic_order": "antiferromagnetic"}, "notes_on_the_results": {"notes": ["Every transition is moved up by 0.54 eV, which makes the least direct gap 2.08 eV, as in HSE06. That is also its band gap, to within 0.02 eV.", "The transition across r²SCAN+U+rVV10's least direct gap is weak: its Kane energy 2|p|²/m is 0.02 eV, as a mean over polarisations. The first transition at that point whose mean Kane energy is 1 eV or more lies 2.41 eV higher.", "The polarisations' onsets lie close together: their spread, from where one reaches 1 per μm to where all do, is 0.03 eV.", "Up to 9 eV, the mean ε₂, smoothed by 0.1 eV, has peaks of 0.65 at 2.2 eV, 1.6 at 3.4 eV, 3.7 at 5.2 eV and 3.5 at 6.2 eV.", "Light of 589 nm lies above the direct gap, so the index there is the real part of a complex one, which we haven't tested and which can change fast with the wavelength. The mean index rises by 0.1457 from 656 to 486 nm, for an Abbe number of 8.7, which doesn't count, since the crystal absorbs at or near those wavelengths.", "Sunlight (AM1.5G) offers 13.2 mA/cm² above the band gap of 2.07 eV, of which a film 500 nm thick on a mirror, with no reflection at its front, absorbs 10.7. With only the radiative loss of a perfect absorber with that gap, a film's efficiency would be 17.3%.", "The remaining notes are on the crystal's structure and ground state.", "The crystal's relaxation began in space group P-3 with 12 atoms in the primitive cell, and didn't keep that symmetry."]}, "run_times": {"this_property": ["HSE06 single point with band energies (24 atoms, 8 k-points, bands at 5 k-points, spin-polarised): 3.4 min on 32 vCPUs (Intel Xeon).", "r²SCAN+U+rVV10 single point with independent-particle optics (24 atoms, 54 k-points, 269 bands, k·p interpolation between the k-points, spin-polarised): 4.7 min on 16 vCPUs (Intel Xeon).", "r²SCAN+U+rVV10 single point with independent-particle optics (24 atoms, 54 k-points, 1 k-point for the optics, 68 empty bands, spin-polarised): 3.3 min on 16 vCPUs (AMD EPYC).", "Together these used 4.0 vCPU-hours."]}}